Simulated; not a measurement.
{"formula": "HfNbMoZn", "space_group": "P4mm", "property": "relaxed structure and formation energy", "method": {"name": "r²SCAN", "program": "dft", "known_error": "On alloys and other crystals with few anions or none in our tests, it missed measured formation enthalpies by 0.05 eV per atom and volumes by 1.5% on average. Its competing phases and elements may have used any of our builds. Put on one zero, their energies agreed within 0.13 meV per atom in nine of ten, but about one magnetic run in fifty ended in another state."}, "notes": ["A learned potential took the relaxation's first steps, and DFT finished it. No distortion of lower symmetry was looked for, except any that an order of spins or orbitals brings, so the crystal may be unstable against one.", "The values with spin–orbit coupling rest on a further run, with no atom moved. All the others leave it out.", "The hull is built from a list of measured and predicted phases of these elements, in the same method. Most of those were relaxed by a learned potential and then loosely by DFT, which in a few left the potential's cell as it was.", "In our tests the cohesive energies of 22 transition metals missed by 0.4 eV per atom on average, and a compound carries its elements' errors in proportion.", "The states at the Fermi level are averaged over about 0.1 eV.", "Our list of phases has no other structure of this formula, so none was compared."], "values": {"formation_energy_eV_per_atom": -0.16, "energy_above_hull_meV_per_atom": 34, "cohesive_energy_eV_per_atom": 5.13, "band_gap_eV": 0.0, "states_at_fermi_level_per_eV_per_atom": 0.78, "unenhanced_sommerfeld_coefficient_mJ_per_K2_per_mol_of_atoms": 1.85, "density_g_per_cm3": 10.42, "volume_Å3_per_atom": 17.23, "magnetic_order": "none", "formation_energy_with_spin_orbit_eV_per_atom": -0.162, "band_gap_with_spin_orbit_eV": 0.0, "states_at_fermi_level_with_spin_orbit_per_eV_per_atom": 0.74, "dimensions_of_bonding": 3, "is_polar": true, "nearest_neighbours_Å": {"Nb–Mo": 2.75, "Nb–Zn": 2.81, "Hf–Mo": 2.86}, "neighbours": {"Hf": "4 Mo at 2.86 Å, 4 Zn at 2.87 Å, 2 Nb at 3.05 and 3.19 Å and 4 Hf at 3.32 Å", "Nb": "4 Mo at 2.75 Å, 4 Zn at 2.81 Å, 2 Hf at 3.05 and 3.19 Å and 4 Nb at 3.32 Å", "Mo": "4 Nb at 2.75 Å, 4 Hf at 2.86 Å, 2 Zn at 2.98 and 3.27 Å and 4 Mo at 3.32 Å", "Zn": "4 Nb at 2.81 Å, 4 Hf at 2.87 Å, 2 Mo at 2.98 and 3.27 Å and 4 Zn at 3.32 Å"}, "lowest_mixture_of_other_formulas": [{"formula": "Hf6MoZn5", "space_group": "Cmmm", "share_of_atoms": 0.429, "formation_energy_eV_per_atom": -0.244, "structure_is_from": "Alexandria"}, {"formula": "Nb5Mo4", "space_group": "P-3m1", "share_of_atoms": 0.321, "formation_energy_eV_per_atom": -0.125, "structure_is_by_analogy": true}, {"formula": "NbMo", "space_group": "Pm-3m", "share_of_atoms": 0.143, "formation_energy_eV_per_atom": -0.13, "structure_is_from": "OQMD"}, {"formula": "HfZn2", "space_group": "Fd-3m", "share_of_atoms": 0.107, "formation_energy_eV_per_atom": -0.288, "structure_is_from": "the Materials Project"}], "energy_above_that_mixture_meV_per_atom": 34}, "structure": {"cell": {"a": 3.322, "c": 6.246}, "sites": [["Hf", "1a", 0, 0, 0], ["Nb", "1a", 0, 0, 0.4888], ["Mo", "1b", 0.5, 0.5, 0.2604], ["Zn", "1b", 0.5, 0.5, 0.7369]], "relaxed_in": "r²SCAN", "before_relaxation": {"source": "a calculated one from the Alexandria database", "space_group": "P4mm", "cell": {"a": 3.34, "c": 6.275}, "sites": [["Hf", "1a", 0, 0, 0], ["Nb", "1a", 0, 0, 0.49], ["Mo", "1b", 0.5, 0.5, 0.2592], ["Zn", "1b", 0.5, 0.5, 0.737]]}}, "notes_on_the_results": {"notes": ["The formation energy is relative to hcp Hf, bcc Nb, bcc Mo and hcp Zn.", "No lower state came from starting with parallel or opposed spins."]}, "run_times": {"relaxation_and_ground_state": ["The learned potential PET-MAD, first guess at the structure, which DFT may not use (4 atoms): 17 s on 4 vCPUs (AMD EPYC).", "r²SCAN single point, 10 runs: from 6 s (4 atoms, 486 k-points, light settings) to 24 s (8 atoms, 256 k-points, spin-polarised, light settings) on 4 vCPUs (AMD EPYC), summing to 2.2 min.", "r²SCAN relaxation (4 atoms, 512 k-points, 6 steps): 15 s on 4 vCPUs (AMD EPYC).", "r²SCAN relaxation (4 atoms, 3,072 k-points, 5 steps): 20 s on 16 vCPUs (AMD EPYC).", "r²SCAN single point with band energies (4 atoms, 648 k-points, bands at 277 k-points): 12 s on 4 vCPUs (AMD EPYC).", "r²SCAN single point with density of states (4 atoms, 2,000 k-points): 21 s on 4 vCPUs (AMD EPYC).", "r²SCAN+SOC single point with density of states (4 atoms, 2,000 k-points): 22 s on 16 vCPUs (AMD EPYC).", "Together these used 24 vCPU-minutes."]}}